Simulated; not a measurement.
{"formula": "Ag6MgMo10O33", "space_group": "P1", "property": "magnetic ground state among collinear orders", "method": {"name": "r²SCAN+U (U = 2.7 eV on Mo)", "program": "dft", "known_error": "On oxides and halides with a U in our tests, it told rightly whether a magnet has a net moment or is an antiferromagnet in 158 of 184, missed measured ordered moments by 0.3 μB on average, and gave an order to 10 of 11 that really have none. Its competing phases and elements may have used any of our builds. Put on one zero, their energies agreed within 0.13 meV per atom in nine of ten, but about one magnetic run in fifty ended in another state."}, "notes": ["The moments are spins alone, and a site's is that within a sphere whose radius is about 0.4 of its atom's shortest bond. That holds only a third to three quarters of a 4d or 5d ion's spin.", "A label such as Mo2 counts that element's sites, in the structure's order.", "The gap in r²SCAN+U may be too narrow, but a U on Mo or W can also open a gap in a crystal that is really a metal.", "A U can give moments to a compound with one d electron that really has none, as it does the metal SrVO₃, and VO₂, whose ions really pair."], "caution": "Some of these results are doubtful; see the notes after them.", "values": {"magnetic_order": "ferrimagnetic", "kind_of_order_is_decided_in_this_method": true, "net_moment_μB_per_formula_unit": 0.0, "site_moments_μB": {"Mo2": 0.42, "Mo6": -0.41, "O5": -0.06, "O6": 0.05, "O14": 0.07, "O19": -0.08}, "list_of_orders": [{"order": "spins opposed in all of the Mo2–Mo6 pairs at 5.02 Å, none at 5.19 Å, all at 5.21 Å and all at 11.22 Å", "energy_meV_per_magnetic_atom": -1.4}, {"order": "spins opposed in all of the Mo2–Mo6 pairs at 5.02 Å, all at 5.19 Å, none at 5.21 Å and none at 11.22 Å", "energy_meV_per_magnetic_atom": -1.4}, {"order": "spins opposed in all of the Mo2–Mo6 pairs at 5.02 Å, none at 5.19 Å, all at 5.21 Å and none at 11.22 Å", "energy_meV_per_magnetic_atom": -1.4}, {"order": "spins opposed in none of the Mo2–Mo6 pairs at 5.02 Å, none at 5.19 Å, all at 5.21 Å and all at 11.22 Å", "energy_meV_per_magnetic_atom": -1.3}, {"order": "the ground state's order (spins opposed in all of the Mo2–Mo6 pairs at 5.02 Å, all at 5.19 Å, all at 5.21 Å and all at 11.22 Å)", "energy_meV_per_magnetic_atom": -0.7}, {"order": "parallel spins", "energy_meV_per_magnetic_atom": 0}]}, "structure": {"cell": {"a": 7.597, "b": 8.466, "c": 11.471, "alpha": 77.53, "beta": 76.08, "gamma": 75.45}, "sites": [["Ag", "1a", 0, 0, 0], ["Ag", "1a", 0.1104, 0.7354, 0.4415], ["Ag", "1a", 0.2181, 0.3467, 0.4605], ["Ag", "1a", 0.345, 0.9017, 0.5344], ["Ag", "1a", 0.8124, 0.722, 0.906], ["Ag", "1a", 0.9179, 0.3541, 0.9653], ["Mg", "1a", 0.4133, 0.9472, 0.0196], ["Mo", "1a", 0.0175, 0.5823, 0.1813], ["Mo", "1a", 0.1177, 0.136, 0.2489], ["Mo", "1a", 0.2866, 0.5347, 0.7235], ["Mo", "1a", 0.3896, 0.3579, 0.0337], ["Mo", "1a", 0.4133, 0.1501, 0.7522], ["Mo", "1a", 0.5157, 0.5756, 0.1949], ["Mo", "1a", 0.6202, 0.1131, 0.2469], ["Mo", "1a", 0.7306, 0.5473, 0.6576], ["Mo", "1a", 0.7507, 0.3512, 0.3937], ["Mo", "1a", 0.8506, 0.1425, 0.6991], ["O", "1a", 0.0144, 0.3532, 0.3345], ["O", "1a", 0.0422, 1.0051, 0.6435], ["O", "1a", 0.0935, 0.6728, 0.7797], ["O", "1a", 0.1257, 0.3539, 0.0931], ["O", "1a", 0.1471, 0.0078, 0.3842], ["O", "1a", 0.1785, 0.0048, 0.1282], ["O", "1a", 0.2164, 0.3304, 0.8035], ["O", "1a", 0.2562, 0.5269, 0.5794], ["O", "1a", 0.2844, 0.5293, 0.1596], ["O", "1a", 0.3221, -0.0066, 0.8615], ["O", "1a", 0.3724, 0.509, 0.9063], ["O", "1a", 0.3644, 0.1422, 0.6149], ["O", "1a", 0.3776, 0.1838, 0.2129], ["O", "1a", 0.4011, 0.693, 0.3038], ["O", "1a", 0.4763, 0.6626, 0.6696], ["O", "1a", 0.4636, 0.1752, 0.9679], ["O", "1a", 0.5543, 0.3336, 0.7126], ["O", "1a", 0.5362, 0.3488, 0.3363], ["O", "1a", 0.5554, 0.7261, 0.0487], ["O", "1a", 0.5775, 0.9808, 0.3809], ["O", "1a", 0.6027, 0.3642, 0.087], ["O", "1a", 0.6624, 0.0183, 0.7464], ["O", "1a", 0.6829, 0.5161, 0.4733], ["O", "1a", 0.7136, -0.0092, 0.1359], ["O", "1a", 0.7559, 0.5265, 0.8065], ["O", "1a", 0.7783, 0.5232, 0.2134], ["O", "1a", 0.7674, 0.1833, 0.5103], ["O", "1a", 0.8456, 0.6998, 0.5812], ["O", "1a", 0.8447, 0.1741, 0.2574], ["O", "1a", 0.9108, 0.3517, 0.6214], ["O", "1a", 0.8791, 0.151, 0.8434], ["O", "1a", 0.9797, 0.706, 0.2885], ["O", "1a", 0.9989, 0.7152, 0.0451]], "relaxed_in": "r²SCAN+U (U = 2.7 eV on Mo)", "starting_structure": "a calculated one from the Materials Project"}, "ground_state": {"method": "r²SCAN+U", "program": "dft", "energy_above_hull_meV_per_atom": 50}, "notes_on_the_results": {"notes": ["By their coarse meshes of k-points, the list's energies can be several meV off.", "The crystal's relaxation moved far from the starting structure.", "Its opposed Mo moments are equal, as in an antiferromagnet, and it counts as ferrimagnetic only because no symmetry relates their sites. Spins are opposed in all of the Mo2–Mo6 pairs at 5.02 Å and in all at 5.19 Å.", "No state is clearly lower than this one, of those found from 17 collinear starts. The list's distances and energies, per magnetic atom, are from rougher runs with fewer k-points, on the structure relaxed from parallel spins. With the full k-points, and relaxed only where that promised a gain, this state lies 0.7 meV per magnetic atom below parallel spins. Relaxing this order promised next to no gain, so its structure is the one to which the parallel start relaxed. The list leaves out further states, from −1.3 up. The atoms that count as magnetic here are 1/5 of the Mo.", "The electrons with a U may settle in several states, and this is the lowest that a search found in this cell."]}}